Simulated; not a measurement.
{"formula": "In3GaF6", "space_group": "Fm-3m", "property": "band gap", "method": {"name": "HSE06, without phonons or spin–orbit coupling, but for the values that name the coupling", "program": "dft", "known_error": "In our tests on 31 oxides and halides of Zn, Cd, Ga, In, Ge, Sn or Sb, HSE06's gap was nearly always narrower than the measured one, by 0.55 eV on average."}, "structure": {"cell": {"a": 8.901}, "sites": [["In", "4a", 0, 0, 0], ["In", "8c", 0.25, 0.25, 0.25], ["Ga", "4b", 0.5, 0.5, 0.5], ["F", "24e", 0.287, 0, 0]], "relaxed_in": "r²SCAN", "starting_structure": "a calculated one from the Open Quantum Materials Database"}, "values": {"band_gap_eV": 2.93, "gap_type": "direct", "valence_top_at": "W", "conduction_bottom_at": "W", "least_direct_gap_eV": 2.93, "band_gap_with_spin_orbit_eV": 2.91}, "ground_state": {"method": "r²SCAN", "program": "dft", "energy_above_hull_meV_per_atom": 102, "band_gap_eV": 2.32, "magnetic_order": "none"}, "notes_on_the_results": {"notes": ["The gap with spin–orbit coupling is HSE06's, less the 0.02 eV that the coupling takes from the gap in r²SCAN on this structure."]}, "run_times": {"this_property": ["HSE06 single point (10 atoms, 4×4×4 k-mesh): 10 s on 16 vCPUs (AMD EPYC).", "r²SCAN+SOC single point with band energies (10 atoms, 4×4×4 k-mesh, with a search for the band edges over many further k-points): 6 s on 16 vCPUs (AMD EPYC).", "Together these used 4.3 vCPU-minutes.", "Of these, the runs added for a study of the band edges with spin–orbit coupling (methods run: r²SCAN+SOC) used 96 vCPU-seconds.", "A calculation may also rest on runs that weren't added for it."]}}